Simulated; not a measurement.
{"formula": "MgZn", "space_group": "Pnma", "property": "Bader charges", "method": {"name": "r²SCAN, with Bader's analysis of the density", "program": "our DFT code", "known_error": "In our tests on over 100 crystals, our DFT code's and VASP's mean charges of an element differed by 0.01 e in the median, and by about 0.3 e at most, in perchlorates, where our DFT code's match a calculation with all the electrons."}, "notes": ["A Bader charge is not an oxidation state: in a salt it's usually smaller, and in an alloy it also counts how the atoms share the space.", "Our own script averages the atoms' charges, and gives any maximum of the density on a bond between two like atoms of a non-metal or metalloid to those atoms.", "Electrons between the atoms, as in an electride, count as an atom's unless the density has a maximum there."], "structure": {"cell": {"a": 5.758, "b": 4.412, "c": 5.571}, "sites": [["Mg", "4c", 0.1444, 0.25, 0.1317], ["Zn", "4c", 0.0471, 0.25, 0.6305]], "relaxed_in": "r²SCAN", "starting_structure": "a calculated one from the Alexandria database"}, "values": {"mean_charges_e": {"Mg": 1.5, "Zn": -1.5}, "mean_basin_volumes_Å3": {"Mg": 7.0, "Zn": 28.4}}, "ground_state": {"method": "r²SCAN", "program": "our DFT code", "energy_above_hull_meV_per_atom": 44, "magnetic_order": "none"}, "notes_on_the_results": {"notes": ["The remaining notes are on the crystal's structure and ground state.", "Another structure of this formula, one built by analogy with a form of MgCo, in space group Fd-3m, lies 41 meV per atom below the crystal."]}, "run_times": {"this_property": ["Our DFT code, r²SCAN single point with Bader charges (8 atoms, 576 k-points): 30 s on 4 vCPUs (Intel Xeon)."]}}